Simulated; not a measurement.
{"formula": "RaOs2F12", "space_group": "P-1", "property": "Mössbauer parameters", "of": {"nucleus": "189Os"}, "method": {"name": "r²SCAN+rVV10", "program": "dft", "known_error": "These runs use the DFT code's usual PAW data, as the ground state did."}, "notes": ["The parameters are for atoms at rest. Velocities are for the γ ray of 36.2 keV. The coupling is eQVzz, for the ground level's tabulated quadrupole moment Q of +860 mb (Stone, IAEA, INDC(NDS)-0833, 2021).", "The hyperfine field rests on the calculated magnetic order, leaves out its orbital and dipolar parts, which can be as large, and isn't given as a value. It has hardly been tested at this nucleus, and may be several times off.", "The isomer shift is against a source of ¹⁸⁹Ir, from the density at the nucleus by a straight line that is fitted to the measured shifts of 5 sites. So few sites, none of them in an alloy, make the known error itself unsure, and three of them are complex ions, which we calculated in salts of our own choice. We haven't compared this nucleus's calculated couplings with measured ones.", "Spin–orbit coupling is left out, which can move the gradients at and beside Os. In our tests it moved some heavy elements' by next to nothing, and Bi's in Bi₂Se₃ by over half.", "The gradients are those of the magnetic state, whose order, uneven filling of the orbitals or slight distortion can give a site a gradient or an asymmetry that the structure's symmetry forbids.", "The gradient at Os depends on how its open d shell is filled, which spin–orbit coupling, left out here, can change. In our tests on four salts of Fe with nearly degenerate d orbitals, the splittings were mostly 1.6 to 3 times too large.", "The remaining notes are on the crystal's structure and ground state.", "Nearly all the compounds of Ra from which the hull is built are copies of like elements' compounds, so a missing competing phase is likelier than usual.", "Without a U, the gap in r²SCAN+rVV10 of a compound with moments on an open d shell can be several times too narrow.", "With spin–orbit coupling a gap in r²SCAN+rVV10 is usually too narrow, so it needn't be nearer the real one than the gap without.", "The magnetic orders were compared without spin–orbit coupling, which is strong on Os, and can change which is lowest.", "r²SCAN+rVV10 can choose the wrong magnetic order, or give one to a crystal that really has none."], "caution": "The crystal's structure or ground state is in some doubt; see the notes after the results.", "values": {"sites": {"Os": {"isomer_shift_mm_per_s": 0.24, "quadrupole_coupling_mm_per_s": -1.69, "Vzz_1e21_V_per_m2": -2.37, "asymmetry": 0.75, "Vzz_axis": "at 45° to its shortest bond (to F)", "contact_hyperfine_field_T": null}}}, "structure": {"cell": {"a": 4.975, "b": 4.976, "c": 8.872, "alpha": 92.98, "beta": 102.15, "gamma": 96.65}, "sites": [["Ra", "1a", 0, 0, 0], ["Os", "2i", 0.314, 0.394, 0.7205], ["F", "2i", 0.0305, 0.8262, 0.3082], ["F", "2i", 0.1595, 0.675, 0.621], ["F", "2i", 0.2265, 0.5346, 0.9106], ["F", "2i", 0.3338, 0.3918, 0.2245], ["F", "2i", 0.3953, 0.2421, 0.5446], ["F", "2i", 0.464, 0.112, 0.8432]], "relaxed_in": "r²SCAN+rVV10", "starting_structure": "a guess, made by putting other elements into another crystal's structure, with its cell estimated from like compounds, by learned potentials and a fit to DFT's volumes"}, "ground_state": {"method": "r²SCAN+rVV10", "program": "dft", "energy_above_hull_meV_per_atom": 0, "magnetic_order": "antiferromagnetic"}, "notes_on_the_results": {"notes": ["At Os the calculation gives a contact hyperfine field of size 133.8 T.", "By Löwdin's projections in the DFT code, Os's d orbitals hold 5.37 electrons, and dxy + dx²−y² − (dxz + dyz)/2 − dz² is +0.01, with z along the axis of Vzz. These counts move charge from anions to cations, so they compare only between sites with like neighbours, and to about 0.03 electron. A positive imbalance makes Vzz more positive, but uneven p orbitals, which aren't counted, often outweigh it.", "The remaining notes are on the crystal's structure and ground state.", "The crystal's relaxation moved far from the starting structure.", "The crystal's relaxation began in space group P1 with 15 atoms in the primitive cell, and ended within 0.03 Å of the higher symmetry of space group P-1.", "The ground state's band edges weren't searched for again with spin–orbit coupling, so its gap with that may be too wide."]}, "run_times": {"this_property": ["r²SCAN+rVV10 single point with electric field gradients (30 atoms, 96 k-points, spin-polarised): 68 s on 16 vCPUs (Intel Xeon).", "r²SCAN+rVV10 single point (30 atoms, 96 k-points, spin-polarised): 2.4 min on 16 vCPUs (Intel Xeon).", "Together these used 56 vCPU-minutes."]}}